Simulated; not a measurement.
{"formula": "Sc2(CN2)3", "space_group": "R-3c", "property": "point defect", "of": {"defect": "Mg on Sc's site"}, "method": {"name": "HSE06 supercell at one k-point, with the atoms held where r²SCAN left them after a search in PBEsol, and corrected for its size", "program": "VASP 6.6.1, with our DFT code for the band gap and the permittivities, and pydefect 0.10.1 for the correction", "known_error": "Only two deep acceptors' levels were checked, which were 0.06 and 0.13 eV deeper than measured; it binds localised holes less deeply than our study in r²SCAN, by up to 2 eV in the widest gaps."}, "notes": ["Charges from +3 to −1 were calculated, in a supercell of 66 atoms whose images lie 10.2 Å apart. There, at one mean-value k-point, away from Γ, VASP relaxed 15 defect structures with PBEsol, and then, with r²SCAN, the best at each charge that the defect held. A relaxation stops, often at its first step in the second functional, once it is predicted to gain under 4 meV more in the first or 8 meV in the second, and that gain is counted. One that runs out of steps may have up to 50 meV left. The size correction (after Kumagai and Oba) uses a static permittivity of 7.6 to 18.4 by axis.", "Only the nearest neighbours are listed, so longer bonds may be left out.", "The remaining notes are on the crystal's structure and ground state.", "The gap in r²SCAN is typically 20 to 30% too narrow, by our tests."], "caution": "Some of these results are doubtful; see the notes after them.", "values": {"host_band_gap_eV": 4.67, "stable_charges": [0, -1], "further_charges_may_be_stable": true, "transition_levels": [{"charges": "0/-1", "above_valence_band_eV": null, "below_conduction_band_eV": null}]}, "structure": {"cell": {"a": 5.958, "c": 28.96}, "sites": [["Sc", "12c", 0, 0, 0.1649], ["C", "18e", 0.3026, 0, 0.25], ["N", "36f", 0.0011, 0.4021, 0.957]], "relaxed_in": "r²SCAN", "starting_structure": "a calculated one from the Materials Project"}, "ground_state": {"method": "r²SCAN", "program": "our DFT code", "energy_above_hull_meV_per_atom": 0, "magnetic_order": "none"}, "notes_on_the_results": {"notes": ["VASP then ran HSE06 on two of the defect's structures and on the perfect cell, with the atoms held. Those are the states that were stable in r²SCAN or might become so, and the hybrid hasn't tested any other charge. The valence-band top is the perfect cell's highest level, moved by r²SCAN's step from its k-point to the true top, and the gap of 4.7 eV is HSE06's by our DFT code.", "As the Fermi level rises through the gap, the defect's charge goes from 0 to −1. (0/−1) isn't settled: at a charge of 0, the study in r²SCAN, with self-interaction taken out, traps its hole, and the hybrid binds it less than that study does, and by under 0.6 eV if at all, on a structure from that study. It isn't known whether the defect can turn positive.", "Counting from the valence-band top, the study from r²SCAN's energies, in the same gap, has (0/−1) at 1.01 eV. That study's energy at a charge of 0 isn't plain r²SCAN's, whose self-interaction tends to spread a carrier. The trapped hole's energy is taken from its orbital, as calculated in the same structure without that carrier.", "At a charge of −1, it has 6 N at 2.16 to 2.23 Å, where Sc had 6 N at 2.18 to 2.23 Å.", "With self-interaction taken out, the study in r²SCAN traps a hole 1.01 eV from the valence-band top, at a charge of 0. Methods can differ by half an eV or more on such a carrier, even on one structure.", "These further numbers aren't settled. A state at a charge of 0 isn't counted, since a carrier is bound less than in r²SCAN with its self-interaction taken out. If it is counted, then by HSE06's own states, at 0 and −1, (0/−1) lies 0.55 eV above the valence-band top.", "No starting structure put a second hole into the first one's distortion, so a state with two may lie lower than any here, which would deepen its level or add one.", "HSE06 often makes so wide a gap too narrow, by a few tenths of an eV or, in the widest, by over 2 eV, so levels may lie further from one edge or both than is given, and one just inside the true gap may be missed."]}, "run_times": {"this_property": ["Our DFT code, r²SCAN single point (22 atoms, 32 k-points): 6 s on 4 vCPUs (AMD EPYC 9R45).", "Our DFT code, HSE06 single point with band energies (22 atoms, 25 k-points, bands at 6 k-points): 93 s on 16 vCPUs (AMD EPYC).", "Our DFT code, r²SCAN single point with band energies (22 atoms, 64 k-points, bands at 4 k-points): 9 s on 4 vCPUs (AMD EPYC).", "Our DFT code, r²SCAN DFPT Γ-point phonons, permittivity and Born charges with their ground state (22 atoms, 32 k-points, further k-points of its own for the field's response): 82 s on 4 vCPUs (Intel Xeon 6975P-C).", "pydefect, finite-size charge corrections, 23 runs: 2 to 5 s each on 4 vCPUs (AMD EPYC), summing to 75 s.", "Its runs, timed or not, include those on the perfect crystal, and the semilocal search for the defect's structures."]}}